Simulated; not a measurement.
{"formula": "Li3Ni2SbO6", "space_group": "C2/m", "property": "effective masses", "method": {"name": "r²SCAN+U without spin–orbit coupling or phonons, as the bare bands' conductivity masses, averaged over each edge's carriers at 300 K", "program": "The DFT code and BoltzTraP2 26.3.1"}, "notes": ["A carrier's mass is the harmonic mean over directions.", "The distance to the next band is the least at one k-point, among the states within 0.1 eV of the edge.", "The masses are averaged over magnetic domains.", "The moments are held in their order, which a real crystal may have lost at 300 K. Another order, even of nearly the same energy, can halve or double a heavy mass.", "These masses can depend strongly on the U, and with the same U two codes differed by a quarter in one of our tests. Real carriers in such a crystal may hop as small polarons, which are left out.", "The remaining notes are on the crystal's structure and ground state.", "In our tests on oxides of divalent Mn or Ni, the gap in r²SCAN with a U was mostly too narrow, by up to 1.8 eV.", "r²SCAN+U can choose the wrong magnetic order, or give one to a crystal that really has none."], "caution": "Some of these results are doubtful; see the notes after them.", "structure": {"cell": {"a": 5.181, "b": 8.964, "c": 5.135, "beta": 109.74}, "sites": [["Li", "2a", 0, 0, 0], ["Li", "4g", 0, 0.3248, 0], ["Ni", "4h", 0, 0.1664, 0.5], ["Sb", "2d", 0, 0.5, 0.5], ["O", "4i", 0.2578, 0, 0.7287], ["O", "8j", 0.237, 0.3404, 0.7333]], "relaxed_in": "r²SCAN+U (U = 2.4 eV on Ni)", "starting_structure": "a measured one from the Crystallography Open Database"}, "values": {"electron_mass_mₑ": 0.53, "electron_masses_by_direction_mₑ": {"at 5° from the normal to the bc plane": 0.5, "along b": 0.51, "at 5° from c": 0.6}, "electron_density_of_states_mass_mₑ": 0.52, "effective_density_of_conduction_states_at_300_K_per_cm3": 9.5e+18, "distance_to_the_next_conduction_band_of_its_spin_eV": 0.53, "hole_mass_mₑ": 7.0, "hole_masses_by_direction_mₑ": {"at 13° from c": 4.7, "along b": 8.5, "at 13° from the normal to the bc plane": 10}, "hole_density_of_states_mass_mₑ": 9.9, "effective_density_of_valence_states_at_300_K_per_cm3": 7.8e+20, "distance_to_the_next_valence_band_of_its_spin_eV": 0.0}, "ground_state": {"method": "r²SCAN+U", "program": "dft", "energy_above_hull_meV_per_atom": 0, "magnetic_order": "antiferromagnetic"}, "notes_on_the_results": {"notes": ["The magnetic cell is twice as large as the crystal's primitive cell. That folds the bands, so the next band can be the same one, brought from another wavevector.", "The remaining notes are on the crystal's structure and ground state.", "Learned potentials relaxed some other structures of this formula and put them higher, and DFT didn't calculate them, so one may still be lower."], "on_the_method": {"known_error": "We have no test on magnets or on bands as narrow as its holes', whose masses depend strongly on the functional and the U, and whose real carriers often hop as small polarons."}}, "run_times": {"this_property": ["r²SCAN+U single point with band energies, 6 runs (24 atoms, 180 k-points, spin-polarised): from 20 s (bands at 1 k-point) to 63 s (bands at 320 k-points) on 16 vCPUs (AMD EPYC), summing to 4.6 min.", "BoltzTraP2, band interpolation and Boltzmann transport (24 atoms, 10 bands, 602 irreducible k-points): 10 s on 4 vCPUs (AMD EPYC).", "Together these used 74 vCPU-minutes."]}}